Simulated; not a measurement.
{"material": "SbI₃ on MoSi₂N₄", "family": "stacked monolayers of unlike semiconductors", "design": {"first": "MoSi2N4", "second": "SbI3"}, "what": "The band offsets of one monolayer on another. The barrier for an electron is the second sheet's conduction edge less the first's, and for a hole the first's valence edge less the second's. Where a sheet's two faces are of different elements, the one named last faces the other sheet. A polar sheet's free structure may be given either way up. No sheet's stability was tested. Structures are Cartesian, in Å.", "method": "Each free sheet is relaxed in r²SCAN+rVV10 within its structure type, after a rough relaxation in PBEsol. Its band edges against the vacuum are HSE06's, with r²SCAN's shift by spin–orbit coupling. A slightly strained common cell, relaxed in r²SCAN+rVV10, adds the dipole that joining makes. It stands for a twisted or incommensurate stack, on which the spacing and binding depend. The sheets' mixing of states and screening of each other are left out, as are excitons, and an alloy is one ordered cell. All is in VASP, without spin polarisation.", "check_against_measurements": {"summary": "No barrier for electrons was scored against a measurement in this family. Five between dichalcogenides of Mo, W or Pt were missed by 0.07 eV on average (Baranowski 2017, Li 2021, Catanzaro 2023, Zhao 2024, Zhang 2025). The one that was found for another sheet, from MoS₂ into BN, is converted from two measurements for holes that disagree (Xing 2020, Huberich 2026), and the calculation is 1.3 eV under their mean. The barrier for holes failed its check, mostly through doubtful measurements that it missed by up to 2.8 eV, as from WSe₂ into SnS₂ (Zribi 2019). It was 0.4 to 0.5 eV too small into BN from three dichalcogenides (Ulstrup 2019, Sushko 2020, Magorrian 2022), and 0.4 too large from MoSe₂ into PbI₂ (Xiao 2020). From WS₂ into GaS it is 0.97 eV, against 0.58 for stoichiometric GaS and 0.92 for a sulphur-poor film (Lu 2021). The least change below is a guess from those misses. No binding energy was checked.", "properties": {"barrier for electrons": {"bar": "unchecked", "least_change_taken_as_resolved": "0.6 eV"}}, "failed": {"barrier for holes": "an error in a change of 1.12 eV, against a bar of 0.35 and 1.07 for predicting no change, mostly through three doubtful measurements among nine"}}, "caution": "Some of these results are doubtful; see the notes after them.", "first": {"name": "MoSi2N4", "formula": "MoSi2N4", "structure_type": "seven planes, like MoSi₂N₄", "edges_against_the_facing_vacuum_eV": {"r2SCAN": {"valence": -5.444, "conduction": -3.516}, "HSE06": {"valence": -5.892, "conduction": -3.493}, "HSE06_with_spin_orbit_shift": {"valence": -5.893, "conduction": -3.497}}, "edges_in_this_cell's_zone": ["Γ", "K"], "gap_eV": 2.396, "least_direct_gap_eV": 2.538, "vacuum_rise_from_far_to_facing_side_eV": -0.0, "before_relaxing": {"symbols": ["N", "Si", "N", "Mo", "N", "Si", "N"], "cell": [[2.9484, 0.0, 0.0], [-1.4742, 2.553389, 0.0], [0.0, 0.0, 21.283563]], "positions": [[1.4742, 0.85113, 7.0], [0.0, 1.70226, 7.643982], [0.0, 1.70226, 9.463982], [0.0, 0.0, 10.641782], [0.0, 1.70226, 11.819581], [0.0, 1.70226, 13.639581], [1.4742, 0.85113, 14.283563]]}, "relaxed": {"symbols": ["N", "Si", "N", "Mo", "N", "Si", "N"], "cell": [[2.891217, 0.0, 0.0], [-1.445609, 2.503867, 0.0], [0.0, 0.0, 20.957404]], "positions": [[1.445609, 0.834622, 7.0], [0.0, 1.669245, 7.495911], [0.0, 1.669245, 9.231317], [0.0, -0.0, 10.478702], [0.0, 1.669245, 11.726088], [0.0, 1.669245, 13.461494], [1.445609, 0.834622, 13.957404]]}}, "second": {"name": "SbI3", "formula": "SbI3", "structure_type": "a honeycomb of octahedra, like BiI₃", "edges_against_the_facing_vacuum_eV": {"r2SCAN": {"valence": -6.303, "conduction": -3.848}, "HSE06": {"valence": -6.57, "conduction": -3.783}, "HSE06_with_spin_orbit_shift": {"valence": -6.431, "conduction": -4.015}}, "edges_in_this_cell's_zone": ["0.33 Å⁻¹ from Γ", "Γ"], "gap_eV": 2.416, "least_direct_gap_eV": 2.592, "vacuum_rise_from_far_to_facing_side_eV": 0.0, "before_relaxing": {"symbols": ["I", "I", "I", "Sb", "I", "I", "Sb", "I"], "cell": [[7.034205, 0.0, 0.0], [-3.517102, 6.0918, 0.0], [0.0, 0.0, 17.204883]], "positions": [[1.172367, 2.0306, 7.0], [2.344735, 0.0, 10.204883], [4.68947, -0.0, 7.0], [0.0, 4.0612, 8.602441], [2.344735, 4.0612, 10.204883], [-2.344735, 4.0612, 7.0], [3.517102, 2.0306, 8.602441], [-1.172367, 2.0306, 10.204883]]}, "relaxed": {"symbols": ["I", "I", "I", "Sb", "I", "I", "Sb", "I"], "cell": [[7.439989, 0.0, 0.0], [-3.719994, 6.443219, 0.0], [0.0, 0.0, 17.555142]], "positions": [[1.267696, 2.195714, 7.0], [2.535392, 0.0, 10.555142], [4.904597, 0.0, 7.0], [0.0, 4.295479, 8.777571], [2.452298, 4.247505, 10.555142], [-2.452298, 4.247505, 7.0], [3.719994, 2.14774, 8.777571], [-1.267696, 2.195714, 10.555142]]}}, "alignment": "type II, with electrons in SbI₃ and holes in MoSi₂N₄, 1.94 eV apart", "barriers_from_first_into_second_eV": {"electron": -0.452, "hole": 0.473}, "stack": {"principal_strains": [[0.0113, 0.0113], [-0.011, -0.011]], "spacing_A": 3.535, "rigid_binding_meV_per_A2": 13.79, "rise_of_second_sheet_by_the_dipole_eV": 0.066, "before_relaxing": {"symbols": ["N", "Si", "N", "Mo", "N", "Si", "N", "N", "Si", "N", "Mo", "N", "Si", "N", "N", "Si", "N", "Mo", "N", "Si", "N", "N", "Si", "N", "Mo", "N", "Si", "N", "N", "Si", "N", "Mo", "N", "Si", "N", "N", "Si", "N", "Mo", "N", "Si", "N", "N", "Si", "N", "Mo", "N", "Si", "N", "N", "Si", "N", "Mo", "N", "Si", "N", "N", "Si", "N", "Mo", "N", "Si", "N", "N", "Si", "N", "Mo", "N", "Si", "N", "N", "Si", "N", "Mo", "N", "Si", "N", "N", "Si", "N", "Mo", "N", "Si", "N", "N", "Si", "N", "Mo", "N", "Si", "N", "N", "Si", "N", "Mo", "N", "Si", "N", "N", "Si", "N", "Mo", "N", "Si", "N", "N", "Si", "N", "Mo", "N", "Si", "N", "N", "Si", "N", "Mo", "N", "Si", "N", "N", "Si", "N", "Mo", "N", "Si", "N", "N", "Si", "N", "Mo", "N", "Si", "N", "I", "I", "I", "Sb", "I", "I", "Sb", "I", "I", "I", "I", "Sb", "I", "I", "Sb", "I", "I", "I", "I", "Sb", "I", "I", "Sb", "I"], "cell": [[12.74527, 0.0, 0.0], [-6.372635, 11.037728, 0.0], [0.0, 0.0, 27.842546]], "positions": [[9.055851, 2.517377, 7.0], [8.385046, 0.968222, 7.495911], [8.385046, 0.968222, 9.231317], [10.062056, 1.161866, 10.478702], [8.385046, 0.968222, 11.726088], [8.385046, 0.968222, 13.461494], [9.055851, 2.517377, 13.957404], [8.720449, 5.422043, 7.0], [8.049644, 3.872887, 7.495911], [8.049644, 3.872887, 9.231317], [9.726654, 4.066532, 10.478702], [8.049644, 3.872887, 11.726088], [8.049644, 3.872887, 13.461494], [8.720449, 5.422043, 13.957404], [6.372636, 3.679244, 7.0], [5.701831, 2.130088, 7.495911], [5.701831, 2.130088, 9.231317], [7.378841, 2.323732, 10.478702], [5.701831, 2.130088, 11.726088], [5.701831, 2.130088, 13.461494], [6.372636, 3.679244, 13.957404], [4.024823, 1.936444, 7.0], [3.354018, 0.387289, 7.495911], [3.354018, 0.387289, 9.231317], [5.031028, 0.580933, 10.478702], [3.354018, 0.387289, 11.726088], [3.354018, 0.387289, 13.461494], [4.024823, 1.936444, 13.957404], [6.037234, 6.583909, 7.0], [5.36643, 5.034754, 7.495911], [5.36643, 5.034754, 9.231317], [7.043439, 5.228398, 10.478702], [5.36643, 5.034754, 11.726088], [5.36643, 5.034754, 13.461494], [6.037234, 6.583909, 13.957404], [3.689421, 4.84111, 7.0], [3.018617, 3.291954, 7.495911], [3.018617, 3.291954, 9.231317], [4.695626, 3.485598, 10.478702], [3.018617, 3.291954, 11.726088], [3.018617, 3.291954, 13.461494], [3.689421, 4.84111, 13.957404], [1.341608, 3.09831, 7.0], [0.670803, 1.549155, 7.495911], [0.670803, 1.549155, 9.231317], [2.347813, 1.742799, 10.478702], [0.670803, 1.549155, 11.726088], [0.670803, 1.549155, 13.461494], [1.341608, 3.09831, 13.957404], [11.739065, 1.355511, 7.0], [4.695626, 10.844084, 7.495911], [4.695626, 10.844084, 9.231317], [0.0, 0.0, 10.478702], [4.695626, 10.844084, 11.726088], [4.695626, 10.844084, 13.461494], [11.739065, 1.355511, 13.957404], [5.701832, 9.488574, 7.0], [5.031028, 7.939419, 7.495911], [5.031028, 7.939419, 9.231317], [6.708038, 8.133063, 10.478702], [5.031028, 7.939419, 11.726088], [5.031028, 7.939419, 13.461494], [5.701832, 9.488574, 13.957404], [3.354019, 7.745775, 7.0], [2.683215, 6.19662, 7.495911], [2.683215, 6.19662, 9.231317], [4.360225, 6.390264, 10.478702], [2.683215, 6.19662, 11.726088], [2.683215, 6.19662, 13.461494], [3.354019, 7.745775, 13.957404], [1.006206, 6.002976, 7.0], [0.335402, 4.453821, 7.495911], [0.335402, 4.453821, 9.231317], [2.012411, 4.647465, 10.478702], [0.335402, 4.453821, 11.726088], [0.335402, 4.453821, 13.461494], [1.006206, 6.002976, 13.957404], [-1.341607, 4.260177, 7.0], [10.732859, 2.711021, 7.495911], [10.732859, 2.711021, 9.231317], [-0.335402, 2.904665, 10.478702], [10.732859, 2.711021, 11.726088], [10.732859, 2.711021, 13.461494], [-1.341607, 4.260177, 13.957404], [3.018618, 10.65044, 7.0], [2.347813, 9.101285, 7.495911], [2.347813, 9.101285, 9.231317], [4.024823, 9.294929, 10.478702], [2.347813, 9.101285, 11.726088], [2.347813, 9.101285, 13.461494], [3.018618, 10.65044, 13.957404], [0.670805, 8.907641, 7.0], [0.0, 7.358486, 7.495911], [0.0, 7.358486, 9.231317], [1.67701, 7.55213, 10.478702], [0.0, 7.358486, 11.726088], [0.0, 7.358486, 13.461494], [0.670805, 8.907641, 13.957404], [-1.677009, 7.164842, 7.0], [-2.347813, 5.615687, 7.495911], [-2.347813, 5.615687, 9.231317], [-0.670803, 5.809331, 10.478702], [-2.347813, 5.615687, 11.726088], [-2.347813, 5.615687, 13.461494], [-1.677009, 7.164842, 13.957404], [6.708037, 0.774578, 7.0], [-0.335402, 10.263151, 7.495911], [-0.335402, 10.263151, 9.231317], [1.341608, 10.456795, 10.478702], [-0.335402, 10.263151, 11.726088], [-0.335402, 10.263151, 13.461494], [6.708037, 0.774578, 13.957404], [-2.01241, 10.069507, 7.0], [-2.683215, 8.520352, 7.495911], [-2.683215, 8.520352, 9.231317], [-1.006205, 8.713996, 10.478702], [-2.683215, 8.520352, 11.726088], [-2.683215, 8.520352, 13.461494], [-2.01241, 10.069507, 13.957404], [-4.360223, 8.326708, 7.0], [7.714243, 6.777553, 7.495911], [7.714243, 6.777553, 9.231317], [-3.354018, 6.971197, 10.478702], [7.714243, 6.777553, 11.726088], [7.714243, 6.777553, 13.461494], [-4.360223, 8.326708, 13.957404], [1.67701, 0.193645, 7.0], [-5.366429, 9.682218, 7.495911], [-5.366429, 9.682218, 9.231317], [-3.68942, 9.875862, 10.478702], [-5.366429, 9.682218, 11.726088], [-5.366429, 9.682218, 13.461494], [1.67701, 0.193645, 13.957404], [4.510975, 2.595434, 20.842546], [4.510975, 5.103051, 17.287404], [2.481661, 6.274677, 20.842546], [4.558424, 0.17, 19.064975], [2.481661, 1.423809, 17.287404], [0.310001, 10.036103, 20.842546], [2.434212, 3.849242, 19.064975], [6.682635, 1.341625, 17.287404], [-1.86166, 6.274677, 20.842546], [-1.86166, 8.782294, 17.287404], [-3.890974, 9.95392, 20.842546], [-1.814211, 3.849243, 19.064975], [8.854297, 5.103051, 17.287404], [0.31, 2.677618, 20.842546], [-3.938423, 7.528485, 19.064975], [0.31, 5.020868, 17.287404], [4.510976, 9.953919, 20.842546], [10.88361, 1.423809, 17.287404], [8.854296, 2.595434, 20.842546], [4.558424, 7.528486, 19.064975], [2.481662, 8.782294, 17.287404], [6.682636, 6.356861, 20.842546], [8.806847, 0.169999, 19.064975], [6.682636, 8.700111, 17.287404]]}, "relaxed": {"symbols": ["N", "Si", "N", "Mo", "N", "Si", "N", "N", "Si", "N", "Mo", "N", "Si", "N", "N", "Si", "N", "Mo", "N", "Si", "N", "N", "Si", "N", "Mo", "N", "Si", "N", "N", "Si", "N", "Mo", "N", "Si", "N", "N", "Si", "N", "Mo", "N", "Si", "N", "N", "Si", "N", "Mo", "N", "Si", "N", "N", "Si", "N", "Mo", "N", "Si", "N", "N", "Si", "N", "Mo", "N", "Si", "N", "N", "Si", "N", "Mo", "N", "Si", "N", "N", "Si", "N", "Mo", "N", "Si", "N", "N", "Si", "N", "Mo", "N", "Si", "N", "N", "Si", "N", "Mo", "N", "Si", "N", "N", "Si", "N", "Mo", "N", "Si", "N", "N", "Si", "N", "Mo", "N", "Si", "N", "N", "Si", "N", "Mo", "N", "Si", "N", "N", "Si", "N", "Mo", "N", "Si", "N", "N", "Si", "N", "Mo", "N", "Si", "N", "N", "Si", "N", "Mo", "N", "Si", "N", "I", "I", "I", "Sb", "I", "I", "Sb", "I", "I", "I", "I", "Sb", "I", "I", "Sb", "I", "I", "I", "I", "Sb", "I", "I", "Sb", "I"], "cell": [[12.74527, 0.0, 0.0], [-6.372635, 11.037728, 0.0], [0.0, 0.0, 28.045552]], "positions": [[9.0557, 2.516907, 7.000887], [8.384348, 0.967888, 7.484578], [8.384951, 0.968242, 9.222522], [10.061966, 1.162186, 10.461905], [8.386092, 0.968628, 11.700834], [8.38532, 0.96825, 13.438179], [9.054321, 2.517554, 13.924729], [8.720664, 5.421087, 7.000049], [8.049261, 3.872324, 7.485356], [8.049884, 3.872886, 9.223364], [9.726776, 4.06666, 10.462539], [8.048739, 3.871394, 11.701224], [8.048903, 3.871401, 13.437334], [8.718847, 5.421358, 13.910085], [6.372607, 3.679224, 7.000849], [5.701568, 2.130668, 7.485408], [5.701606, 2.129945, 9.223352], [7.378764, 2.323492, 10.461337], [5.701664, 2.131663, 11.700658], [5.70097, 2.130666, 13.43693], [6.372588, 3.678739, 13.927333], [4.024486, 1.936758, 7.001095], [3.35417, 0.387225, 7.485259], [3.35445, 0.387339, 9.223463], [5.031058, 0.580831, 10.462353], [3.353134, 0.388445, 11.702433], [3.354924, 0.388291, 13.439771], [4.026105, 1.937278, 13.920698], [6.037659, 6.583973, 7.000987], [5.367095, 5.034652, 7.485486], [5.366411, 5.034994, 9.223482], [7.043548, 5.228449, 10.461803], [5.367561, 5.034672, 11.702177], [5.366815, 5.035081, 13.438868], [6.037636, 6.583253, 13.924138], [3.690114, 4.841731, 7.00023], [3.018721, 3.29274, 7.484607], [3.018753, 3.292136, 9.222575], [4.695463, 3.485906, 10.461714], [3.018026, 3.291096, 11.700757], [3.018474, 3.291363, 13.438254], [3.688709, 4.840234, 13.913121], [1.341892, 3.098639, 7.000456], [0.671654, 1.549016, 7.484781], [0.671664, 1.549485, 9.223358], [2.348091, 1.742874, 10.461424], [0.67264, 1.549071, 11.701201], [0.672925, 1.549469, 13.437726], [1.342139, 3.097546, 13.923706], [11.739349, 1.356478, 7.000861], [4.695222, 10.844925, 7.484792], [4.694829, 10.844764, 9.223305], [4.3e-05, -8.7e-05, 10.461853], [4.69479, 10.844641, 11.701186], [4.694282, 10.844892, 13.437934], [11.741579, 1.355948, 13.916729], [5.700826, 9.488315, 7.001253], [5.030907, 7.939254, 7.485293], [5.030932, 7.939004, 9.223556], [6.707904, 8.132983, 10.461964], [5.032103, 7.939085, 11.703088], [5.031155, 7.938623, 13.440884], [5.699913, 9.489896, 13.920847], [3.353527, 7.745498, 7.000681], [2.683027, 6.196528, 7.485052], [2.68266, 6.195987, 9.222917], [4.360228, 6.390267, 10.462463], [2.682383, 6.196707, 11.700546], [2.683868, 6.195805, 13.437121], [3.35452, 7.743758, 13.92108], [1.006349, 6.0029, 7.000393], [0.33516, 4.453679, 7.485069], [0.335277, 4.453216, 9.223636], [2.011932, 4.64713, 10.462319], [0.335155, 4.453472, 11.703883], [0.334809, 4.452837, 13.442462], [1.007239, 6.004398, 13.921606], [-1.341588, 4.260704, 7.000431], [10.732794, 2.711156, 7.485216], [10.7326, 2.711377, 9.22358], [-0.335547, 2.904616, 10.463083], [10.731766, 2.710804, 11.703315], [10.731958, 2.711584, 13.441164], [-1.343166, 4.260158, 13.925059], [3.018152, 10.650473, 7.000081], [2.34803, 9.101166, 7.485003], [2.348356, 9.101548, 9.223452], [4.024929, 9.294824, 10.462886], [2.347838, 9.101456, 11.703704], [2.348652, 9.101597, 13.44198], [3.018457, 10.651761, 13.923618], [0.670723, 8.907747, 7.000504], [6e-06, 7.358447, 7.48556], [1.9e-05, 7.358404, 9.223692], [1.676961, 7.552442, 10.462346], [-0.000177, 7.359058, 11.702958], [2.2e-05, 7.358913, 13.440622], [0.670119, 8.907993, 13.926329], [-1.67713, 7.164688, 7.000513], [-2.34781, 5.615821, 7.485003], [-2.348071, 5.616475, 9.222991], [-0.670556, 5.809238, 10.462642], [-2.346829, 5.616403, 11.701898], [-2.348211, 5.615386, 13.439094], [-1.676508, 7.16407, 13.925354], [6.707081, 0.774838, 7.000221], [-0.335215, 10.262878, 7.48507], [-0.334546, 10.263005, 9.222888], [1.342127, 10.456638, 10.46225], [-0.334773, 10.261339, 11.700428], [-0.335218, 10.263781, 13.437063], [6.707274, 0.774606, 13.909353], [-2.011968, 10.069171, 7.000631], [-2.683283, 8.520579, 7.484962], [-2.683801, 8.520627, 9.223415], [-1.006444, 8.713773, 10.462019], [-2.683083, 8.520282, 11.703345], [-2.683377, 8.521152, 13.441408], [-2.011483, 10.071696, 13.919234], [-4.360097, 8.326247, 7.0], [7.714887, 6.777031, 7.484496], [7.714295, 6.777388, 9.222561], [-3.354005, 6.971606, 10.462471], [7.713491, 6.778628, 11.700804], [7.713795, 6.778417, 13.437974], [-4.359486, 8.326319, 13.923645], [1.6777, 0.192836, 7.001032], [-5.366933, 9.681454, 7.484874], [-5.366602, 9.681169, 9.223479], [-3.689488, 9.875946, 10.462899], [-5.366729, 9.681399, 11.702335], [-5.366658, 9.680903, 13.439344], [1.677143, 0.191867, 13.923419], [4.522026, 2.602136, 21.044589], [4.527014, 5.099467, 17.458747], [2.470415, 6.282111, 21.043774], [4.559539, 0.170405, 19.251425], [2.466948, 1.417745, 17.453582], [0.308228, 10.02225, 21.044343], [2.433373, 3.847305, 19.250919], [6.682016, 1.358191, 17.461532], [-1.848832, 6.280798, 21.044437], [-1.849963, 8.772558, 17.454494], [-3.902952, 9.960242, 21.044191], [-1.815712, 3.850161, 19.252074], [8.846187, 5.093884, 17.459517], [0.31236, 2.663741, 21.044307], [-3.938619, 7.529084, 19.251082], [0.308922, 5.034297, 17.45289], [4.522522, 9.961633, 21.044294], [10.892458, 1.415942, 17.454258], [8.842633, 2.602005, 21.045552], [4.558906, 7.527851, 19.251032], [2.468046, 8.776583, 17.454142], [6.682357, 6.343665, 21.0445], [8.807993, 0.171304, 19.251251], [6.684231, 8.712513, 17.45284]]}}, "notes_on_the_results": {"warnings": ["One barrier is too near zero for this method to settle the type of alignment."]}, "run_times": ["r²SCAN+rVV10 relaxation of a free sheet in VASP, on 11×11 k-points (7 atoms): 274 s on 16 vCPUs (AMD EPYC).", "r²SCAN and HSE06 bands of a free sheet in VASP, on 18×18 k-points (7 atoms): 652 s on 16 vCPUs (AMD EPYC).", "r²SCAN bands of a free sheet with spin–orbit coupling in VASP, on 36×36 k-points (7 atoms): 865 s on 16 vCPUs (AMD EPYC).", "r²SCAN+rVV10 relaxation of a free sheet in VASP, on 5×5 k-points (8 atoms): 1,264 s on 16 vCPUs (Intel Xeon).", "r²SCAN and HSE06 bands of a free sheet in VASP, on 6×6 k-points (8 atoms): 118 s on 60 vCPUs (AMD EPYC).", "r²SCAN bands of a free sheet with spin–orbit coupling in VASP, on 6×6 k-points (8 atoms): 300 s on 60 vCPUs (Intel Xeon).", "r²SCAN+rVV10 search for the stack's spacing in VASP, on 2×2 k-points (157 atoms): 2,936 s on 60 vCPUs (Intel Xeon).", "r²SCAN+rVV10 relaxation of the stack in VASP, on 2×2 k-points (157 atoms): 3,765 s on 60 vCPUs (Intel Xeon).", "r²SCAN+rVV10 energy and dipole of the stack in VASP, on 2×2 k-points (157 atoms): 2,079 s on 60 vCPUs (Intel Xeon).", "r²SCAN+rVV10 energy and dipole of the stack's lower sheet in VASP, on 2×2 k-points (133 atoms): 1,208 s on 60 vCPUs (Intel Xeon).", "r²SCAN+rVV10 energy and dipole of the stack's upper sheet in VASP, on 2×2 k-points (24 atoms): 200 s on 60 vCPUs (Intel Xeon)."]}